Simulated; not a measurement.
{"formula": "Hf4Ni3P8", "space_group": "P-4m2", "property": "plasma frequency and Fermi velocity", "method": {"name": "r²SCAN", "program": "The DFT code and BoltzTraP2 26.3.1", "known_error": "In our tests on 28 metals, its plasma frequencies missed the measured ones by 13% in the median and were mostly too high, most of all in the magnets Fe and FeSn, at 1.7 and 2.6 times the measured."}, "notes": ["BoltzTraP2 interpolated the bands from 1600 irreducible k-points. The sums over the Fermi surface are at 300 K, without spin–orbit coupling. The plasma frequency is Drude's, unscreened. All electrons are taken to have one mean free path λ, which isn't calculated. Correlations that make electrons heavier are left out."], "structure": {"cell": {"a": 3.572, "c": 17.369}, "sites": [["Hf", "2g", 0, 0.5, 0.1373], ["Hf", "2g", 0, 0.5, 0.6278], ["Ni", "1a", 0, 0, 0], ["Ni", "1b", 0.5, 0.5, 0], ["Ni", "1c", 0.5, 0.5, 0.5], ["P", "2e", 0, 0, 0.2545], ["P", "2f", 0.5, 0.5, 0.2544], ["P", "2g", 0, 0.5, 0.4282], ["P", "2g", 0, 0.5, 0.9198]], "relaxed_in": "r²SCAN", "starting_structure": "a calculated one, made by putting other elements into a structure from the Materials Project or the Crystallography Open Database and relaxing it with the learned potential PET-OMat"}, "values": {"plasma_frequency_eV": 4.02, "rms_fermi_velocity_1e5_m_per_s": 5.91, "resistivity_times_mean_free_path_1e-16_ohm_m2": 19.4, "lowest_plasma_frequency_eV": 1.75, "highest_plasma_frequency_eV": 4.77, "resistivity_times_mean_free_path_along_best_axis_1e-16_ohm_m2": 14.1, "resistivity_times_mean_free_path_along_worst_axis_1e-16_ohm_m2": 80.4}, "ground_state": {"method": "r²SCAN", "program": "dft", "energy_above_hull_meV_per_atom": 34, "magnetic_order": "none"}, "notes_on_the_results": {"notes": ["The plasma frequency is 4.77 eV in the ab plane and 1.75 along c, with a root mean square of 4.02. On their own k-mesh, these sums have 0.26 states per eV and atom at the Fermi level.", "The resistivity times λ is 14.1 × 10⁻¹⁶ Ω m² in the ab plane and 80.4 along c, with a harmonic mean of 19.4."]}, "run_times": {"this_property": ["r²SCAN single point with band energies, 10 runs (15 atoms, 256 k-points): from 13 s (bands at 45 k-points) to 61 s (bands at 800 k-points) on 16 vCPUs (AMD EPYC), summing to 7.5 min.", "BoltzTraP2, band interpolation and Boltzmann transport, 5 runs (15 atoms, 9 bands): from 4 s (45 irreducible k-points) to 20 s (1,600 irreducible k-points) on 4 vCPUs (AMD EPYC), summing to 44 s.", "Together these used 2.0 vCPU-hours."]}}